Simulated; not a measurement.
{"material": "amorphous SiO₂/largely crystalline HfO₂ with an oxide layer of 75% Al and 25% Eu", "family": "dipole layers between amorphous silica and largely crystalline hafnia", "design": {"dopant": "Eu", "codopant": "Al", "share": 75}, "added_cations_1e14_per_cm2": {"Al": 5.44, "Eu": 1.81}, "method": "Learned potentials made this structure. NEP89 quenched the two films, and PET-MAD relaxed them, and then, with every mass set to 25 u, melted the middle of the stack at 5000 K, held it at 3200 K for 4.5 ps, cooled it to 1400 K in 9 ps and then to 100 K, and relaxed it. r²SCAN in VASP at 420 eV (PAW, Γ point, dipole correction) then relaxed it for up to 12 steps, towards 0.12 eV/Å. Atoms tagged 0 stayed where the potentials put them, and those tagged 2 moved as one body. A threshold shift is the vacuum step of a blank, which is the same stack with a layer of HfO₂, less this stack's. The learned potential is poor for open 4f shells, so it melted Y in place of Eu, and only the DFT relaxation tells the two apart. There Eu is trivalent, with its 4f electrons held in the core, so their levels are left out of the gap. Our DFT code has no PAW file of Eu, Gd or Yb with 4f in the core, so VASP calculated these cells. The undoped ones are our DFT code's.", "check_against_measurements": "This method missed its check: for six elements, differences between mean shifts were 0.32 V off, where 0.25 was allowed and predicting no change gives 0.44. That supports a large change's direction, and not its size. The other quantities are unchecked. Measured with Al alone, in other stacks: +40 mV for each 10¹⁴/cm² (Suarez-Segovia et al., IEEE Electron Device Letters), and +0.12 V for 0.56 nm of its oxide (Zheng et al., IEEE Transactions on Electron Devices, 2022). No measured shift was compared for Eu.", "limits": "There is no silicon channel, gate metal or fixed charge, and the layer was put at the interface by hand. The potentials have no explicit long-range electrostatics. PET-MAD's energies favour large dipoles more than r²SCAN's do, so it probably exaggerates differences between layers. The slab's free faces can set its gap. The melt's height is fixed by an assumed volume for each oxide, which the added thickness mostly repeats.", "note": "This is one small glass. Its step scatters from glass to glass by 0.6 to 1.2 V, depending on the layer, so only the mean of many is a prediction. A state's shares are of its weight inside VASP's PAW spheres, and another division would give other shares.", "zero_of_the_shifts": "The blank only adds HfO₂ to HfO₂, which should shift nothing, yet its vacuum step lies 0.26 ± 0.05 V from that of the stack with no layer, for an unknown cause. So the zero of these shifts is unsure by about that much, and those from the blank were mostly more negative than the measured ones.", "threshold_shift_of_all_cells_V": {"mean": 0.061, "standard_error": 0.088, "cells": 125, "mean_from_the_stack_with_no_layer": 0.329}, "r2SCAN": {"vacuum_step_hafnia_less_silica_eV": -2.475, "slab_gap_eV": 3.79, "highest_filled_state_shares": {"Si": 0.0, "O": 0.92, "Hf": 0.07, "Eu": 0.01, "Al": 0.0}, "lowest_empty_state_shares": {"Si": 0.0, "O": 0.15, "Hf": 0.81, "Eu": 0.04, "Al": 0.0}, "threshold_shift_V": 0.383, "largest_force_left_eV_per_angstrom": 0.173, "dopants": {"Al": {"effective_coordination_number": 4.18, "oxygen_bond_angstrom": 1.79, "share_of_its_oxygens_on_Si": 0.42, "share_of_its_oxygens_on_Hf": 0.58}, "Eu": {"effective_coordination_number": 5.21, "oxygen_bond_angstrom": 2.293, "share_of_its_oxygens_on_Si": 0.5, "share_of_its_oxygens_on_Hf": 0.42}}, "Si_O_Si_bridges": 41, "oxygens_on_one_Si": 14, "O_O_bonds": 0}, "structure_from_the_learned_potentials": {"cell_angstrom": [10.5, 10.5, 29.0], "elements": "Si O Si Si Si O O O O Si O O Si O O O O O Si O O Si O O Si Si O Si O Si O O O O Si O O Si O Si O O O Si Si O Si Si Si O Si O O O Si O O O O O O O O Si O O O O O Si O O O Hf Hf Hf Hf Hf Hf O Hf O Hf O O O O O Hf Hf O O O O Hf O O O Hf O O O O O Hf O O O O Hf Hf Hf Hf O O O O O O O O Hf O Hf O O O Hf O O O O Hf O O O O Hf O Hf O O Hf O O Eu Al O O O Al Al O Al O Al O Eu O O O Al O O", "tags": "11110110001110111110001100100110001001000111100100111100011001000011011112122121111121212221122221111212121121221211221111211221112211222222122211111111111111111111", "positions_angstrom": [[5.916, 6.96, 14.015], [8.408, 7.95, 16.512], [5.271, 9.845, 14.455], [2.64, 7.84, 9.576], [8.864, 7.868, 6.568], [8.867, 9.984, 14.932], [1.645, 6.238, 13.479], [5.533, 2.681, 6.906], [7.373, 4.471, 6.266], [2.384, 2.802, 9.121], [3.761, 10.172, 14.953], [9.066, 4.323, 10.482], [4.875, 4.587, 12.028], [10.433, 10.126, 8.797], [3.417, 9.255, 9.565], [9.001, 1.188, 10.093], [7.946, 8.42, 10.768], [3.181, 1.871, 10.095], [7.35, 7.77, 9.439], [9.747, 3.645, 5.617], [7.304, 3.575, 8.71], [9.928, 2.061, 5.997], [5.556, 5.729, 12.986], [10.292, 7.567, 12.321], [4.35, 5.27, 9.026], [6.373, 3.944, 7.416], [0.792, 5.195, 11.373], [0.784, 9.171, 7.784], [3.167, 4.187, 8.906], [2.485, 4.906, 13.82], [9.708, 0.346, 12.712], [6.188, 0.344, 5.887], [8.029, 0.079, 7.732], [1.421, 7.861, 8.47], [0.061, 3.871, 10.874], [2.064, 2.247, 7.658], [4.922, 0.519, 8.24], [6.427, 2.081, 13.056], [10.311, 8.581, 6.647], [8.949, 4.845, 6.398], [3.718, 6.763, 9.105], [2.094, 7.446, 11.053], [7.535, 7.17, 14.065], [8.304, 4.8, 9.171], [4.936, 9.877, 9.436], [1.906, 10.106, 7.101], [2.13, 1.106, 6.525], [9.189, 1.498, 11.666], [5.07, 1.144, 6.739], [5.334, 5.141, 7.757], [7.931, 9.53, 16.167], [3.36, 8.103, 17.185], [5.31, 2.894, 12.075], [7.397, 6.1, 9.574], [7.746, 10.481, 6.127], [3.649, 1.097, 5.941], [9.071, 6.394, 5.893], [5.056, 4.963, 10.487], [5.835, 0.641, 13.595], [9.815, 1.931, 7.626], [0.899, 1.515, 5.526], [5.206, 0.176, 10.821], [9.45, 4.824, 7.955], [9.256, 0.728, 8.565], [8.181, 7.773, 8.053], [7.981, 8.925, 5.687], [3.35, 4.472, 12.51], [7.671, 1.773, 12.123], [8.751, 1.072, 5.409], [1.042, 6.663, 12.016], [5.948, 8.607, 9.159], [0.923, 3.174, 9.732], [5.743, 6.642, 15.638], [7.158, 8.955, 23.161], [5.037, 6.895, 17.868], [8.908, 6.37, 22.062], [5.405, 1.119, 22.06], [3.756, 4.5, 19.506], [5.406, 6.368, 22.064], [8.945, 0.739, 19.865], [8.338, 2.234, 18.512], [5.909, 8.423, 18.776], [1.994, 1.918, 18.35], [4.372, 2.629, 15.679], [1.904, 10.25, 23.531], [8.488, 4.933, 15.507], [0.161, 4.962, 21.583], [3.102, 6.298, 18.892], [0.157, 8.957, 23.162], [1.906, 6.369, 22.067], [0.153, 10.211, 21.578], [10.489, 2.57, 18.176], [1.696, 3.538, 14.296], [3.654, 10.206, 21.576], [0.157, 3.705, 23.164], [7.158, 2.232, 21.772], [1.904, 2.555, 23.588], [6.352, 9.63, 15.686], [7.337, 4.97, 19.364], [4.608, 4.732, 17.568], [9.11, 6.103, 19.816], [8.908, 7.806, 23.589], [8.842, 4.235, 17.936], [5.406, 10.247, 23.533], [7.215, 9.724, 19.391], [0.158, 7.488, 21.772], [7.156, 2.342, 16.733], [1.845, 3.827, 19.666], [8.904, 10.248, 23.537], [5.292, 2.017, 17.614], [8.908, 1.12, 22.062], [3.657, 8.955, 23.16], [0.194, 9.998, 19.516], [1.906, 7.809, 23.591], [6.13, 0.802, 18.956], [3.304, 0.762, 17.219], [7.158, 10.205, 21.576], [3.656, 7.481, 21.775], [0.812, 8.062, 16.734], [8.992, 8.708, 19.37], [1.685, 0.859, 20.022], [2.204, 9.661, 16.448], [0.156, 2.239, 21.769], [2.812, 1.717, 14.631], [0.919, 8.103, 19.194], [7.157, 7.482, 21.773], [8.903, 4.997, 23.534], [9.692, 7.339, 18.113], [0.916, 0.092, 17.737], [3.215, 1.373, 12.844], [5.406, 2.555, 23.586], [3.653, 4.954, 21.58], [10.39, 4.35, 19.487], [5.459, 5.868, 19.836], [7.154, 4.956, 21.578], [3.656, 2.232, 21.773], [5.404, 4.996, 23.536], [3.655, 3.704, 23.164], [8.908, 2.556, 23.59], [1.904, 1.121, 22.058], [3.905, 2.565, 18.947], [5.407, 7.806, 23.587], [7.157, 3.703, 23.162], [1.906, 4.998, 23.543], [8.119, 10.365, 17.528], [0.085, 4.008, 16.257], [3.635, 4.14, 16.261], [0.543, 5.755, 17.899], [10.229, 2.708, 11.974], [2.128, 3.419, 16.867], [4.149, 1.428, 11.395], [7.556, 6.392, 15.918], [6.754, 3.165, 14.141], [9.984, 0.79, 14.483], [6.466, 3.262, 18.938], [7.894, 3.252, 15.4], [5.263, 8.419, 13.623], [8.65, 8.673, 12.718], [7.084, 6.182, 17.721], [1.183, 0.521, 15.022], [8.768, 3.398, 20.183], [1.913, 7.196, 17.947], [9.45, 2.356, 15.157], [3.365, 5.355, 15.09]]}, "structure_after_r2SCAN": {"cell_angstrom": [10.5, 10.5, 29.0], "elements": "Si O Si Si Si O O O O Si O O Si O O O O O Si O O Si O O Si Si O Si O Si O O O O Si O O Si O Si O O O Si Si O Si Si Si O Si O O O Si O O O O O O O O Si O O O O O Si O O O Hf Hf Hf Hf Hf Hf O Hf O Hf O O O O O Hf Hf O O O O Hf O O O Hf O O O O O Hf O O O O Hf Hf Hf Hf O O O O O O O O Hf O Hf O O O Hf O O O O Hf O O O O Hf O Hf O O Hf O O Eu Al O O O Al Al O Al O Al O Eu O O O Al O O", "tags": "11110110001110111110001100100110001001000111100100111100011001000011011112122121111121212221122221111212121121221211221111211221112211222222122211111111111111111111", "positions_angstrom": [[6.056, 6.757, 13.97], [8.557, 7.75, 16.457], [5.405, 9.654, 14.391], [2.636, 7.83, 9.578], [8.864, 7.868, 6.568], [9.008, 9.824, 14.916], [1.926, 6.088, 13.478], [5.533, 2.681, 6.906], [7.373, 4.471, 6.266], [2.384, 2.802, 9.121], [3.875, 9.909, 14.865], [9.083, 4.338, 10.489], [4.988, 4.445, 11.943], [10.433, 10.126, 8.797], [3.412, 9.247, 9.577], [9.024, 1.18, 10.096], [7.999, 8.373, 10.728], [3.184, 1.879, 10.113], [7.342, 7.745, 9.416], [9.747, 3.645, 5.617], [7.304, 3.575, 8.71], [9.928, 2.061, 5.997], [5.666, 5.551, 12.941], [10.462, 7.478, 12.55], [4.35, 5.27, 9.026], [6.373, 3.944, 7.416], [0.816, 5.139, 11.445], [0.784, 9.171, 7.784], [3.167, 4.187, 8.906], [2.645, 4.65, 13.709], [9.879, 0.244, 12.66], [6.188, 0.344, 5.887], [8.029, 0.079, 7.732], [1.421, 7.861, 8.47], [0.066, 3.849, 10.889], [2.064, 2.247, 7.658], [4.922, 0.519, 8.24], [6.505, 1.924, 13.059], [10.311, 8.581, 6.647], [8.949, 4.845, 6.398], [3.718, 6.763, 9.105], [2.121, 7.4, 11.061], [7.679, 6.934, 14.04], [8.313, 4.791, 9.174], [4.934, 9.859, 9.417], [1.906, 10.106, 7.101], [2.13, 1.106, 6.525], [9.282, 1.415, 11.67], [5.07, 1.144, 6.739], [5.334, 5.141, 7.757], [8.063, 9.319, 16.119], [3.559, 7.744, 17.092], [5.45, 2.777, 12.031], [7.392, 6.086, 9.563], [7.746, 10.481, 6.127], [3.649, 1.097, 5.941], [9.071, 6.394, 5.893], [5.135, 4.899, 10.426], [5.949, 0.457, 13.566], [9.815, 1.931, 7.626], [0.899, 1.515, 5.526], [5.23, 0.143, 10.804], [9.45, 4.824, 7.955], [9.256, 0.728, 8.565], [8.181, 7.773, 8.053], [7.981, 8.925, 5.687], [3.444, 4.297, 12.345], [7.772, 1.586, 12.181], [8.751, 1.072, 5.409], [1.174, 6.575, 12.093], [5.943, 8.583, 9.162], [0.923, 3.168, 9.736], [5.89, 6.456, 15.599], [7.494, 8.57, 22.998], [5.259, 6.627, 17.774], [9.244, 5.986, 21.9], [5.742, 0.734, 21.897], [4.029, 4.216, 19.363], [5.742, 5.984, 21.901], [9.254, 0.421, 19.732], [8.689, 1.921, 18.354], [6.175, 8.109, 18.682], [2.258, 1.592, 18.222], [4.675, 2.202, 15.71], [2.241, 9.865, 23.368], [8.657, 4.707, 15.41], [0.497, 4.578, 21.42], [3.276, 6.024, 18.96], [0.494, 8.573, 22.999], [2.242, 5.984, 21.904], [0.49, 9.827, 21.415], [10.775, 2.281, 18.041], [1.765, 3.34, 14.143], [3.991, 9.822, 21.413], [0.494, 3.321, 23.001], [7.494, 1.847, 21.609], [2.241, 2.171, 23.425], [6.479, 9.448, 15.645], [7.605, 4.604, 19.201], [4.744, 4.6, 17.452], [9.387, 5.761, 19.663], [9.244, 7.422, 23.426], [9.081, 3.9, 17.78], [5.742, 9.863, 23.37], [7.441, 9.41, 19.329], [0.494, 7.103, 21.609], [7.381, 1.983, 16.654], [2.134, 3.469, 19.46], [9.241, 9.864, 23.374], [5.585, 1.478, 17.588], [9.244, 0.735, 21.899], [3.994, 8.57, 22.998], [0.465, 9.666, 19.387], [2.243, 7.424, 23.428], [6.171, 0.418, 19.199], [3.556, 0.314, 17.206], [7.495, 9.82, 21.414], [3.992, 7.097, 21.612], [1.007, 7.736, 16.648], [9.238, 8.42, 19.18], [1.996, 0.508, 19.869], [2.399, 9.329, 16.351], [0.493, 1.855, 21.606], [2.96, 1.49, 14.697], [1.134, 7.785, 19.079], [7.494, 7.097, 21.61], [9.24, 4.613, 23.371], [9.924, 7.039, 17.98], [1.12, -0.212, 17.612], [3.377, 1.319, 12.89], [5.743, 2.171, 23.423], [3.989, 4.57, 21.418], [10.683, 4.022, 19.325], [5.748, 5.52, 19.71], [7.491, 4.571, 21.415], [3.992, 1.848, 21.61], [5.741, 4.612, 23.373], [3.992, 3.319, 23.001], [9.245, 2.172, 23.427], [2.24, 0.736, 21.895], [4.172, 2.332, 18.644], [5.743, 7.422, 23.424], [7.493, 3.319, 22.999], [2.243, 4.614, 23.38], [8.185, 10.164, 17.498], [0.335, 3.818, 16.015], [3.962, 3.753, 16.171], [0.817, 5.432, 17.778], [10.238, 2.683, 11.984], [2.404, 2.91, 16.557], [4.188, 1.399, 11.372], [7.737, 6.174, 15.81], [6.84, 2.99, 14.164], [10.163, 0.578, 14.424], [6.736, 2.894, 18.796], [8.051, 3.016, 15.369], [5.455, 8.234, 13.554], [8.724, 8.57, 12.699], [7.313, 5.865, 17.598], [1.346, 0.263, 14.971], [9.075, 3.068, 20.016], [2.141, 6.86, 17.882], [9.609, 2.131, 15.088], [3.642, 4.904, 14.947]]}, "run_times": ["melt and quench of 2 cells with the learned potential PET-MAD, 64 runs (164 atoms): 3,118 to 6,490 s each on 4 vCPUs (AMD EPYC).", "r²SCAN relaxation in VASP, 128 runs (164 atoms): 824 to 10,440 s each on 16 vCPUs (AMD EPYC, Intel Xeon).", "HSE06 single point in VASP, 4 runs (164 atoms): 1,146 to 2,116 s each on 16 vCPUs (AMD EPYC)."]}